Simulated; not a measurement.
{"formula": "Bi2O3", "space_group": "Pbcn", "property": "one free layer's structure and bands, and the energy to peel it off the crystal", "method": {"name": "r²SCAN+rVV10, with HSE06 for the gap that is marked so", "program": "dft", "known_error": "In our tests its exfoliation energies lay within the wide scatter of measurements for three crystals and 35% under the one measurement for a fourth, the gaps of 11 monolayers were on average a fifth narrower than tunnelling spectra give on a substrate (which itself narrows them), and the ionisation energies of three dichalcogenides were within 0.15 eV of the usual values on a substrate, so that with the narrow gaps their affinities came out 0.4 to 0.6 eV too large, while wide-gap BN's ionisation energy was 1.5 eV too small. Those tests were all without HSE06."}, "notes": ["Energies are for each Å² that the layer has in the crystal.", "X lies along the layer's a, and Y along its b.", "The layer's other figures leave out spin–orbit coupling.", "The layer was relaxed with about 14 Å of vacuum between its images, keeping its symmetry, and wasn't tested for distortions or unstable vibrations. Its cell is converged to about 0.3% by its stress, with any steps made between relaxations in fixed cells.", "The space group and the ground state are the bulk crystal's, as are the sizes of the errors in the later notes, though their warnings about the method hold for the layer too.", "The remaining notes are on the crystal's structure and ground state.", "Without spin–orbit coupling, a wide gap in r²SCAN+rVV10 of an oxide of Bi is typically within about 10% of the measured edge of absorption.", "With spin–orbit coupling a gap in r²SCAN+rVV10 is usually too narrow, so it needn't be nearer the real one than the gap without."], "caution": "Some of these results are doubtful; see the notes after them.", "values": {"exfoliation_energy_meV_per_Å2": 23.0, "exfoliation_energy_meV_per_atom": 78, "exfoliation_energy_from_a_better_stacking_meV_per_Å2": 27.7, "layer_band_gap_eV": 3.48, "layer_gap_is_direct": null, "layer_least_direct_gap_eV": 3.55, "layer_least_direct_gap_at": "a point 0.1 of the way from Γ to S", "layer_band_gap_hse06_eV": 3.98, "layer_band_gap_with_spin_orbit_eV": 3.19, "layer_ionisation_energy_eV": 4.92, "layer_electron_affinity_eV": 1.45, "layer_magnetic_order": "none", "layer_thickness_between_outermost_nuclei_Å": 2.11, "layer_strain_when_freed_percent": {"least": -2.6, "greatest": -0.8}, "layer_spacing_in_the_crystal_Å": 5.0, "shortest_contact_between_layers_Å": 3.15}, "structure": {"free_layer": {"layer_group_in_its_standard_setting": "p2/b11", "cell": {"a": 5.605, "b": 5.875, "gamma": 90.0}, "columns": ["element", "x", "y", "height_Å"], "atoms": [["Bi", 0.2542, 0.9655, -1.055], ["Bi", 0.7459, 0.4655, -1.055], ["Bi", 0.2542, 0.5345, 1.055], ["Bi", 0.7459, 0.0345, 1.055], ["O", 0.3676, 0.5895, -0.971], ["O", 0.6324, 0.0895, -0.971], ["O", 0.0488, 0.25, 0.0], ["O", 0.9512, 0.75, 0.0], ["O", 0.3676, 0.9105, 0.971], ["O", 0.6324, 0.4105, 0.971]], "relaxed_in": "r²SCAN+rVV10"}, "bulk_crystal": {"cell": {"a": 9.997, "b": 5.649, "c": 6.034}, "sites": [["Bi", "8d", 0.1029, 0.2463, 0.0333], ["O", "4c", 0, 0.5546, 0.25], ["O", "8d", 0.0998, 0.1284, 0.4063]], "relaxed_in": "r²SCAN+rVV10", "starting_structure": "a calculated one from the Alexandria database"}}, "ground_state": {"method": "r²SCAN+rVV10", "program": "dft", "energy_above_hull_meV_per_atom": 48, "magnetic_order": "none"}, "notes_on_the_results": {"notes": ["By an estimate from runs of rigid layers, the crystal would gain 4.8 meV/Å² by sliding its layers to another stacking.", "The layer's gap comes out indirect, with its valence top at a point 0.3 of the way from Γ to X and its conduction bottom at a point 0.4 of the way from Γ to Y, but by under 0.1 eV, too little for the method to settle.", "In HSE06, by the DFT code, at the same positions and without spin–orbit coupling, the layer's gap is 3.98 eV, direct or nearly so. The crystal's gap in HSE06 is 3.38 eV.", "In the DFT code's r²SCAN+rVV10, the layer's gap is 3.19 eV with spin–orbit coupling and 3.47 eV without.", "The shortest contact between the crystal's layers is Bi–O, which may be partly a chemical bond, unlike those in the van der Waals crystals of our tests.", "The remaining notes are on the crystal's structure and ground state.", "The crystal lies 48 meV per atom above another structure of this formula, a measured one (COD 1526458) in space group P2_1/c."]}, "run_times": {"this_property": ["r²SCAN+rVV10 single point, 9 runs: from 9 s (10 atoms, 12 k-points, cell with vacuum) to 31 s (20 atoms, 48 k-points) on 4 vCPUs (AMD EPYC), summing to 3.2 min.", "r²SCAN+rVV10 relaxation in a fixed cell, 5 runs (10 atoms, 16 k-points, cell with vacuum): from 8 s (5 steps) to 10 s (6 steps) on 16 vCPUs (AMD EPYC), summing to 45 s.", "r²SCAN+rVV10 single point with band energies, 4 runs (10 atoms, 16 k-points, cell with vacuum): from 6 s (bands at 25 k-points) to 11 s (bands at 58 k-points) on 16 vCPUs (AMD EPYC), summing to 36 s.", "r²SCAN+rVV10 single point with band energies (10 atoms, 16 k-points, bands at 9 k-points, cell with vacuum): 15 s on 4 vCPUs (AMD EPYC).", "HSE06 single point with band energies, 2 runs: 18 s (10 atoms, 12 k-points, bands at 5 k-points, cell with vacuum) and 31 s (20 atoms, 32 k-points, bands at 3 k-points) on 16 vCPUs (AMD EPYC).", "r²SCAN+rVV10+SOC single point with band energies, 2 runs (10 atoms, 12 k-points, cell with vacuum): 13 s (bands at 15 k-points) and 13 s (with a search for the band edges over many further k-points) on 16 vCPUs (AMD EPYC).", "Together these used 55 vCPU-minutes."]}}